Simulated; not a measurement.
{"formula": "Mn3N2", "space_group": "R-3c", "property": "orbital make-up of the electronic states", "method": {"name": "r²SCAN, with Löwdin's projections of the states", "program": "our DFT code", "known_error": "In our tests on 61 crystals, our DFT code and VASP agreed within 0.05 eV on a centre and 1 point on a share nine times in ten, but another choice of orbitals often changes a share by 10 to 60% of itself, and typically moves a centre by 0.1 eV, or by 0.3 for an early metal's d and 0.7 for a metal's p."}, "notes": ["Our DFT code projects the states on free atoms' orbitals, made orthogonal by Löwdin's method, and our own script averages over energy, so counts and shares are approximate.", "A shell's centre is the mean energy of the middle 80% of its filled states, over all its element's atoms, and its marks are the means around their 10% and 90% points. Its count includes its share of the bonds, so a formally empty shell has one too.", "What a shell has below the lowest energy that is counted, as in the 2s bands of N, O and F, is left out, so its count can be short.", "Energies are from the Fermi level, and states are counted down to −12 eV. A shell may have gaps between its marks, so its centre is a mean and needn't be a level. Weight in a distant band can pull a mark far out, and the centre too.", "Densities of states are of both spins, and are converged to about 5%, except beside narrow peaks and in dips. Those at the Fermi level are averaged over about 0.1 eV, so beside a steep edge they take in its tail.", "The rest of the states lies in shells that aren't named, such as most elements' outer s, or in no orbital, as between the atoms. Most metals' empty p shells aren't projected on, so their neighbours' counts and shares take in part of that weight.", "The remaining notes are on the crystal's structure and ground state.", "r²SCAN can give a metal moments that are too large, or that the real one lacks, and can choose the wrong order.", "r²SCAN's large moments on Mn made several metals' volumes over 5% too large in our tests."], "caution": "The crystal's structure or ground state is in some doubt; see the notes after the results.", "structure": {"cell": {"a": 5.073, "c": 14.455}, "sites": [["Mn", "18e", 0.324, 0, 0.25], ["N", "12c", 0, 0, 0.1556]], "relaxed_in": "r²SCAN", "starting_structure": "a calculated one from the Alexandria database"}, "values": {"filled_shells": {"Mn 3d": {"electrons_per_atom": 5.4, "centre_eV": -3.41, "lower_mark_eV": -6.3, "upper_mark_eV": -1.3}, "N 2p": {"electrons_per_atom": 4.4, "centre_eV": -5.43, "lower_mark_eV": -7.4, "upper_mark_eV": -1.8}}, "states_at_the_fermi_level_per_eV_per_atom": 0.27, "mean_states_per_eV_per_atom_in_ranges_from_the_fermi_level": {"−1.5 to 0 eV": 0.38, "−0.3 to 0 eV": 0.32, "0 to 0.3 eV": 0.23, "0 to 1.5 eV": 0.51}, "shares_at_the_fermi_level_percent": {"Mn 3d": 67, "N 2p": 22, "the rest": 11}, "states_at_the_fermi_level_per_eV_per_atom_of_its_element": {"Mn 3d": 0.3, "N 2p": 0.15}}, "ground_state": {"method": "r²SCAN", "program": "our DFT code", "energy_above_hull_meV_per_atom": 115, "magnetic_order": "antiferromagnetic"}, "notes_on_the_results": {"notes": ["Within 1.5 eV of the Fermi level the density of states, per eV and atom and averaged over about 0.1 eV, is highest (0.78) at the upper end of that range. Within 1.5 eV of the Fermi level it is lowest (0.20) at +0.10 eV.", "The remaining notes are on the crystal's structure and ground state.", "The crystal lies 115 meV per atom above another structure of this formula, one from the Materials Project in space group I4/mmm.", "In its magnetic order, a distortion strains the crystal by up to 1.8% and shifts atoms by up to 0.05 Å, which is averaged out in the structure that is given."]}, "run_times": {"this_property": ["Our DFT code, r²SCAN single point with density of states (20 atoms, 245 k-points, 1,404-point k-mesh for the density of states, spin-polarised): 2.6 min on 16 vCPUs (AMD EPYC)."]}}